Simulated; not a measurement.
{"subject": "A step of wet etching: the Si–C bond of SiF₃–CH₃, attacked in water by H₃O⁺ (hydrolysis), with 6 further water molecules", "context": "The cluster is a free molecule that stands for one site of a low-k organosilicate, with no lattice to hold it. The etchant is met in acid baths. Clusters and etchants are crossed systematically, so this needn't be a workable etch, and one step's rate isn't a film's etch rate.", "cluster_smiles": "F[Si:1](F)(F)[CH3:2]", "etchant_smiles": "[OH3+:3]", "numbered_atoms": "1 is the centre, 2 leaves it, and 3 or an atom like it attacks. Protons on N, O, S and halogens are free to move, so the names are of the starting forms.", "total_charge": 1, "method": {"search": "A learned potential (OrbMol-v2), with a correction for the solvent that we fitted to DFT, searched at random for the complexes, intermediates and saddles, with protons passing directly or by way of the other molecules. It kept only paths on which the named etchant breaks the named bond, though a water may bind the centre too, and which leave the cluster's other bonds whole. So an attack by another of the molecules, on another bond or on a capping group may be faster. Most of that search ran on a quicker network that we taught to copy the potential, which then refined the lowest. All structures are closed shells, so no path by way of radicals, or of the solid's own electrons and holes, was searched.", "structures_and_vibrations": "B3LYP-D4 in PySCF, in a C-PCM continuum of water with SMD's radii (but at least 2 Å for metals), then converged the lowest candidates, followed each saddle downhill to both its ends by relaxations in short steps, and gave the vibrations, by differences of its forces. Its basis is def2-SVP on H to F, and def2-TZVP on heavier atoms without the main groups' f functions, with diffuse functions on N, chalcogens and halogens. Every structure, vibration and energy here is from DFT or beyond. ", "energies": "Final energies are single points by PySCF, in the def2-TZVPD basis with density fitting, in SMD's continuum of water at 25 °C, with SMD18's radii for Br and I and at least 2 Å for each metal. Elements past Kr have def2's scalar-relativistic core potentials, and there is no other relativity, no spin–orbit coupling and no counterpoise correction. The second continuum is C-PCM, with 1.2 times the van der Waals radii (1.32 Å for H, and at least 2.4 Å for metals) and no surface tensions. The values in a vacuum are on the same structures. There most ions with two or more negative charges don't bind their last electrons, which only the basis holds in. CCSD(T) is a composite estimate of its basis limit in a vacuum, with ωB97M-V's solvation energy added: Hartree–Fock in quadruple zeta, MP2's correlation extrapolated from triple and quadruple zeta (both by PySCF), and Psi4's DLPNO-CCSD(T) less its local MP2 in triple zeta, with its normal cut-offs, but for a tight one on pairs and looser ones on triples. The bases are jun-cc-pV(n+d)Z for H, B to F and Al to Cl, cc-pwCVnZ for the d block, and aug-cc-pwCVnZ less its highest diffuse shell for the heavier p block, with core potentials from Cu on. The d block's outer cores and the heavier p block's d shells are correlated, and other cores are frozen. On 14 small reactions of ours, the local approximation was 0.014 eV (0.6% of their mean size) from canonical CCSD(T) on average, and at most 0.04 eV (3%), and bound every complex a little too weakly.", "charges_and_bond_orders": "Charges, Wiberg's bond orders (both in intrinsic atomic orbitals) and frontier levels are ωB97M-V's in SMD. Atoms are numbered by their lines in that point's own structure, and angles are in degrees.", "free_energies": "A free energy adds to each method's energy the zero-point and thermal terms of a rigid rotor and harmonic oscillator, with Grimme's free-rotor entropy for soft modes, at 1 mol/L. Each state is the lowest arrangement that was found for it, with no symmetry number or entropy of conformers, so values are for one bond. Changes of conformer and of hydrogen bonds, the moves of protons away from an intermediate's centre or within the reactants' and products' complexes, and a metal's uptake of water are all taken to be fast.", "barriers_and_rates": "The barrier is the largest rise in free energy along the path, from the separate reactants, their complex, or any intermediate that is reached before that rise's top. B3LYP-D4, with estimated thermal terms, judges which minima off the path are so reached. But where such a minimum seemed deep enough to raise the barrier, and its way in lay within about 30 kJ/mol of that top, ωB97M-V at 25 °C settles it for all methods. Every method's barrier is along the path that is lowest by ωB97M-V, which needn't be its own lowest. Rates are Eyring's, with no tunnelling or recrossing. The continuum is that of pure water at 25 °C at every temperature, which is a rough stand-in for a hot or concentrated bath, and its own entropy is counted in the energy. Bringing molecules together costs a gas's entropy here, so a barrier from the separate reactants probably grows too fast with temperature, by roughly 15 kJ/mol in 100 K, and these rates give no reliable activation energy."}, "known_errors": "These calculations missed their check against measurements, in every method. On 31 measured rates of molecules in water, ωB97M-V's barriers are 13 kJ/mol (17%) off on average, which is over a hundredfold in rate. It orders 49 of 53 clearly different pairs of molecules' rates rightly, but its differences are about as far off as the measured ones are large. Against 19 etch rates of Si, Ge and their compounds, each taken as one site's barrier, it's 27 kJ/mol (30%) off, and orders only 16 of 21 clear pairs rightly, so it doesn't predict selectivities. Its 22 activation energies are 30 kJ/mol (51%) too low on average. No molecule tested an oxidation, fluoride's attack on Si, or any bond of Si or Ge but Si–O, and nothing tested HfO₂, ZrO₂, a low-k film or any III–V compound but AlN. H₃O⁺ has to stay beside the bond, and one of its own few waters attacks, so its barrier is probably higher than in a bath. Water's own path also runs in such a bath, so a barrier above water's doesn't mean that this etchant slows the step. In our own tests, three new searches in place of the one, with an earlier and less thorough way of following them up, moved 102 barriers by 4 kJ/mol (6%) on average, 13 of them by over 10, and by at most 26. Converging and vibrating the structures again in a triple-zeta basis on every atom moved 21 smaller cases' barriers by 1.2 kJ/mol (1.4%) on average, and by at most 4. The forces leave out the grid's response. Adding it, on a finer grid, moved 34 structures' free energies by 0.3 kJ/mol on average (0.4% of a typical barrier), and by at most 3.", "separate_reactants": {"about": "The zero of every level is the cluster alone at 1 mol/L, and the etchant together with its waters at 1 mol/L, each in the continuum. The etchant's waters are arranged as in a further search, for forms with fewer hydrogen bonds, whose softer vibrations lower the free energy. ", "cluster": {"centre": "Si2", "centre's_charge": 2.04, "centre's_neighbours": [{"atoms": "Si2–C1", "group": "CH₃, which leaves", "length_ang": 1.815, "bond_order": 0.85, "charge": -0.97}, {"atoms": "Si2–F3", "group": "F", "length_ang": 1.599, "bond_order": 0.65, "charge": -0.57, "hydrogen_bonds_accepted": 0, "angle_from_the_leaving_atom": 113}, {"atoms": "Si2–F4", "group": "F", "length_ang": 1.599, "bond_order": 0.65, "charge": -0.57, "hydrogen_bonds_accepted": 0, "angle_from_the_leaving_atom": 113}, {"atoms": "Si2–F5", "group": "F", "length_ang": 1.599, "bond_order": 0.65, "charge": -0.57, "hydrogen_bonds_accepted": 0, "angle_from_the_leaving_atom": 113}], "highest_filled_eV": -12.514, "lowest_empty_eV": 0.85}, "etchant_with_its_waters": {"molecules": "H₃O⁺ + 6 H₂O", "highest_filled_eV": -11.662, "imaginary_modes_counted_as_real_per_cm": ["61i", "9i"]}}, "mechanism": "associative: the centre takes a new group, and the bond breaks afterwards", "lowest_path_found": [{"point": "the reactants' complex", "molecules": "SiCH₃F₃ + H₃O⁺ + 6 H₂O", "free_energy_at_25_C_kJ_per_mol": {"ωB97M-V": 34.2, "PBE0-D3(BJ)": 35.3, "r²SCAN-D4": 29.0, "LC-ωPBE-D3(BJ)": 39.0, "ωB97M-V in C-PCM": 40.4}, "energy_without_thermal_terms_by_ωB97M-V_kJ_per_mol": -33.5, "centre": "Si2", "centre's_charge": 2.01, "centre's_neighbours": [{"atoms": "Si2–C5", "group": "CH₃, which leaves", "length_ang": 1.815, "bond_order": 0.85, "charge": -0.96}, {"atoms": "Si2–F1", "group": "F", "length_ang": 1.593, "bond_order": 0.66, "charge": -0.57, "hydrogen_bonds_accepted": 0, "angle_from_the_leaving_atom": 114}, {"atoms": "Si2–F3", "group": "F", "length_ang": 1.604, "bond_order": 0.65, "charge": -0.57, "hydrogen_bonds_accepted": 0, "angle_from_the_leaving_atom": 113}, {"atoms": "Si2–F4", "group": "F", "length_ang": 1.598, "bond_order": 0.65, "charge": -0.57, "hydrogen_bonds_accepted": 0, "angle_from_the_leaving_atom": 114}]}, {"point": "saddle 1", "what": "Between the two ends of its descents, Si2–O8 forms and H22 moves from O8 to O7.", "unstable_mode_per_cm": "592i", "that_mode_mostly_changes": ["O8–H22", "O7–H22"], "free_energy_at_25_C_kJ_per_mol": {"ωB97M-V": 60.9, "PBE0-D3(BJ)": 58.1, "r²SCAN-D4": 50.5, "LC-ωPBE-D3(BJ)": 61.0, "ωB97M-V in C-PCM": 77.2}, "energy_without_thermal_terms_by_ωB97M-V_kJ_per_mol": -9.6, "centre": "Si2", "centre's_charge": 1.93, "centre's_neighbours": [{"atoms": "Si2–C5", "group": "CH₃, which leaves", "length_ang": 1.852, "bond_order": 0.81, "charge": -0.94}, {"atoms": "Si2–F1", "group": "F", "length_ang": 1.645, "bond_order": 0.59, "charge": -0.58, "hydrogen_bonds_accepted": 1, "angle_from_the_leaving_atom": 122}, {"atoms": "Si2–F3", "group": "F", "length_ang": 1.68, "bond_order": 0.55, "charge": -0.64, "hydrogen_bonds_accepted": 0, "angle_from_the_leaving_atom": 98}, {"atoms": "Si2–F4", "group": "F", "length_ang": 1.634, "bond_order": 0.61, "charge": -0.59, "hydrogen_bonds_accepted": 0, "angle_from_the_leaving_atom": 121}, {"atoms": "Si2–O8", "group": "OH₂", "length_ang": 1.936, "bond_order": 0.39, "charge": -0.74, "hydrogen_bonds_accepted": 1, "angle_from_the_leaving_atom": 90}], "other_changing_bonds": [{"atoms": "O7–H22", "length_ang": 1.219, "bond_order": 0.41}, {"atoms": "O8–H22", "length_ang": 1.205, "bond_order": 0.43}], "other_imaginary_modes_counted_as_real_per_cm": ["24i"]}, {"point": "intermediate 1", "what": "an adduct", "molecules": "SiCH₄OF₃⁻ + 2 H₃O⁺ + 4 H₂O", "free_energy_at_25_C_kJ_per_mol": {"ωB97M-V": 57.4, "PBE0-D3(BJ)": 54.8, "r²SCAN-D4": 47.1, "LC-ωPBE-D3(BJ)": 59.6, "ωB97M-V in C-PCM": 80.0}, "energy_without_thermal_terms_by_ωB97M-V_kJ_per_mol": -32.5, "centre": "Si2", "centre's_charge": 1.9, "centre's_neighbours": [{"atoms": "Si2–C5", "group": "CH₃, which leaves", "length_ang": 1.859, "bond_order": 0.79, "charge": -0.93}, {"atoms": "Si2–F1", "group": "F", "length_ang": 1.76, "bond_order": 0.45, "charge": -0.62, "hydrogen_bonds_accepted": 1, "angle_from_the_leaving_atom": 92}, {"atoms": "Si2–F3", "group": "F", "length_ang": 1.733, "bond_order": 0.47, "charge": -0.62, "hydrogen_bonds_accepted": 1, "angle_from_the_leaving_atom": 95}, {"atoms": "Si2–F4", "group": "F", "length_ang": 1.663, "bond_order": 0.57, "charge": -0.58, "hydrogen_bonds_accepted": 1, "angle_from_the_leaving_atom": 118}, {"atoms": "Si2–O6", "group": "OH", "length_ang": 1.685, "bond_order": 0.69, "charge": -0.87, "hydrogen_bonds_accepted": 1, "angle_from_the_leaving_atom": 124}]}, {"point": "saddle 2", "what": "Between the two ends of its descents, Si2–C5 breaks and H25 moves from O10 to C5.", "unstable_mode_per_cm": "1130i", "that_mode_mostly_changes": ["O10–H25", "C5–H25"], "free_energy_at_25_C_kJ_per_mol": {"ωB97M-V": 161.4, "PBE0-D3(BJ)": 155.2, "r²SCAN-D4": 140.2, "LC-ωPBE-D3(BJ)": 160.5, "ωB97M-V in C-PCM": 172.7}, "energy_without_thermal_terms_by_ωB97M-V_kJ_per_mol": 84.6, "centre": "Si2", "centre's_charge": 1.99, "centre's_neighbours": [{"atoms": "Si2–C5", "group": "CH₄, which leaves", "length_ang": 2.042, "bond_order": 0.43, "charge": -0.87}, {"atoms": "Si2–F1", "group": "F", "length_ang": 1.676, "bond_order": 0.53, "charge": -0.63, "hydrogen_bonds_accepted": 0, "angle_from_the_leaving_atom": 85}, {"atoms": "Si2–F3", "group": "F", "length_ang": 1.67, "bond_order": 0.53, "charge": -0.63, "hydrogen_bonds_accepted": 0, "angle_from_the_leaving_atom": 86}, {"atoms": "Si2–F4", "group": "F", "length_ang": 1.632, "bond_order": 0.61, "charge": -0.59, "hydrogen_bonds_accepted": 0, "angle_from_the_leaving_atom": 113}, {"atoms": "Si2–O12", "group": "OH", "length_ang": 1.66, "bond_order": 0.71, "charge": -0.85, "hydrogen_bonds_accepted": 1, "angle_from_the_leaving_atom": 132}], "other_changing_bonds": [{"atoms": "C5–H25", "length_ang": 1.307, "bond_order": 0.49}, {"atoms": "O10–H25", "length_ang": 1.357, "bond_order": 0.29}]}, {"point": "the products' complex", "molecules": "SiH₃O₂F₃ + CH₄ + H₃O⁺ + 4 H₂O", "free_energy_at_25_C_kJ_per_mol": {"ωB97M-V": -52.6, "PBE0-D3(BJ)": -46.4, "r²SCAN-D4": -59.9, "LC-ωPBE-D3(BJ)": -50.1, "ωB97M-V in C-PCM": -43.8}, "energy_without_thermal_terms_by_ωB97M-V_kJ_per_mol": -121.4, "centre": "Si2", "centre's_charge": 2.04, "centre's_neighbours": [{"atoms": "Si2–C5", "group": "CH₄, which leaves", "length_ang": 3.972, "bond_order": 0, "charge": -0.67}, {"atoms": "Si2–F1", "group": "F", "length_ang": 1.624, "bond_order": 0.6, "charge": -0.59, "hydrogen_bonds_accepted": 0}, {"atoms": "Si2–F3", "group": "F", "length_ang": 1.625, "bond_order": 0.61, "charge": -0.6, "hydrogen_bonds_accepted": 0}, {"atoms": "Si2–F4", "group": "F", "length_ang": 1.671, "bond_order": 0.56, "charge": -0.63, "hydrogen_bonds_accepted": 0}, {"atoms": "Si2–O6", "group": "OH", "length_ang": 1.664, "bond_order": 0.69, "charge": -0.86, "hydrogen_bonds_accepted": 1}, {"atoms": "Si2–O9", "group": "OH₂", "length_ang": 1.818, "bond_order": 0.46, "charge": -0.72, "hydrogen_bonds_accepted": 0}], "imaginary_modes_counted_as_real_per_cm": ["3i"]}], "barrier": {"at_25_C_kJ_per_mol": {"ωB97M-V": 161.4, "PBE0-D3(BJ)": 155.2, "r²SCAN-D4": 140.2, "LC-ωPBE-D3(BJ)": 160.5, "ωB97M-V in C-PCM": 172.7}, "range_over_the_methods_kJ_per_mol": 32.5, "that_range_as_percent_of_ωB97M-V's_barrier": 20, "by_ωB97M-V_it_runs": "from the separate reactants to saddle 2", "its_parts_by_ωB97M-V_kJ_per_mol": {"energy_in_a_vacuum": 124.4, "the_continuum": -39.8, "zero_point_energy": 8.8, "thermal_enthalpy": -8.7, "minus_T_times_entropy": 76.7}, "the_same_rise_by_the_structures'_B3LYP-D4_kJ_per_mol": 163.1}, "rates": [{"celsius": 25, "barrier_by_ωB97M-V_kJ_per_mol": 161.4, "log10_of_the_rate_per_second_with_1_mol_per_L_of_etchant": {"ωB97M-V": -15.5, "PBE0-D3(BJ)": -14.4, "r²SCAN-D4": -11.8, "LC-ωPBE-D3(BJ)": -15.3, "ωB97M-V in C-PCM": -17.5}, "log10_of_the_dilute_rate_constant_from_the_separate_reactants_by_ωB97M-V_L_per_mol_s": -15.5}, {"celsius": 80, "barrier_by_ωB97M-V_kJ_per_mol": 175.1, "log10_of_the_rate_per_second_with_1_mol_per_L_of_etchant": {"ωB97M-V": -13.0, "PBE0-D3(BJ)": -12.1, "r²SCAN-D4": -9.9, "LC-ωPBE-D3(BJ)": -12.9, "ωB97M-V in C-PCM": -14.7}}, {"celsius": 160, "barrier_by_ωB97M-V_kJ_per_mol": 194.8, "log10_of_the_rate_per_second_with_1_mol_per_L_of_etchant": {"ωB97M-V": -10.5, "PBE0-D3(BJ)": -9.8, "r²SCAN-D4": -8.0, "LC-ωPBE-D3(BJ)": -10.4, "ωB97M-V in C-PCM": -11.9}}], "other_minima": [{"point": "intermediate 2", "what": "an adduct", "molecules": "SiCH₅OF₃ + H₃O⁺ + 5 H₂O", "free_energy_at_25_C_kJ_per_mol": {"ωB97M-V": 48.5, "PBE0-D3(BJ)": 49.3, "r²SCAN-D4": 40.9, "LC-ωPBE-D3(BJ)": 51.8, "ωB97M-V in C-PCM": 63.2}, "energy_without_thermal_terms_by_ωB97M-V_kJ_per_mol": -30.8, "centre": "Si2", "centre's_charge": 1.92, "centre's_neighbours": [{"atoms": "Si2–C5", "group": "CH₃, which leaves", "length_ang": 1.854, "bond_order": 0.81, "charge": -0.93}, {"atoms": "Si2–F1", "group": "F", "length_ang": 1.728, "bond_order": 0.48, "charge": -0.62, "hydrogen_bonds_accepted": 1, "angle_from_the_leaving_atom": 93}, {"atoms": "Si2–F3", "group": "F", "length_ang": 1.695, "bond_order": 0.52, "charge": -0.65, "hydrogen_bonds_accepted": 0, "angle_from_the_leaving_atom": 97}, {"atoms": "Si2–F4", "group": "F", "length_ang": 1.656, "bond_order": 0.58, "charge": -0.58, "hydrogen_bonds_accepted": 1, "angle_from_the_leaving_atom": 121}, {"atoms": "Si2–O8", "group": "OH₂", "length_ang": 1.742, "bond_order": 0.56, "charge": -0.71, "hydrogen_bonds_accepted": 0, "angle_from_the_leaving_atom": 123}], "imaginary_modes_counted_as_real_per_cm": ["14i"]}], "net_reaction": {"about": "That bond's reaction with the neutral reagent, between separate molecules in the continuum with no explicit water, each at 1 mol/L but for water, which is pure. Against eight measured equilibria, ωB97M-V's net reactions are 28 kJ/mol (109%) too favourable for the four in which HF replaces a borate's OH, and 6 (47%) off on average for the rest.", "smiles": "C[Si](F)(F)F + O >> C + O[Si](F)(F)F", "free_energy_at_25_C_kJ_per_mol": {"ωB97M-V": -81.3, "PBE0-D3(BJ)": -76.2, "r²SCAN-D4": -86.6, "LC-ωPBE-D3(BJ)": -76.2, "CCSD(T)": -84.9, "ωB97M-V in C-PCM": -90.8}, "energy_without_thermal_terms_by_ωB97M-V_kJ_per_mol": -70.7}, "other_saddles_or_held_points": {"about": "These are the structures' own B3LYP-D4 energies, with no thermal terms, above the reactants' complex. None is on the paths above.", "list": [{"between": ["the reactants' complex", "intermediate 2"], "is_a_saddle": true, "energy_kJ_per_mol": 11.4, "changing_bonds_ang": ["Si–O 2.28"]}, {"between": ["the products' complex", "intermediate 2"], "is_a_saddle": true, "energy_kJ_per_mol": 131.1, "changing_bonds_ang": ["Si–C 2.03", "C–H 1.33", "O–H 1.05", "O–H 1.33", "O–H 1.46"]}]}, "starts_in_the_search": 8897, "series": ["Si–CH₃, with OH or F on the centre, in which what changes is the number of F groups on the centre", "SiF₃ bound to an organic group, in which what changes is the group that leaves", "SiF₃ bound to a bridging C, in which what changes is the group that leaves", "SiF₃–CH₃ with each etchant"], "structures_ang": {"the separate cluster": ["C -0.373 -0.771 -0.523", "Si 0.302 0.623 0.422", "F 0.434 0.323 1.987", "F 1.766 1.061 -0.048", "F -0.587 1.948 0.321", "H 0.281 -1.651 -0.417", "H -0.444 -0.506 -1.590", "H -1.378 -1.027 -0.152"], "the reactants' complex": ["F -0.089 -0.343 0.874", "Si -0.195 -1.930 0.980", "F 1.163 -2.362 1.718", "F -0.040 -2.502 -0.505", "C -1.682 -2.518 1.837", "O -2.440 1.685 0.680", "O -0.134 0.731 -2.241", "O -0.263 2.518 -0.386", "O 1.704 2.179 1.215", "O 3.113 -0.110 0.580", "O 2.099 -0.709 -1.942", "O -2.419 -0.393 -1.065", "H -2.583 -2.189 1.299", "H -1.676 -3.619 1.887", "H -1.709 -2.116 2.862", "H -2.576 0.908 0.076", "H 2.965 -0.823 1.224", "H -3.194 2.275 0.523", "H 0.699 0.184 -2.156", "H -0.148 1.067 -3.151", "H -0.163 1.850 -1.154", "H -1.133 2.252 0.098", "H 2.330 2.919 1.193", "H 0.532 2.382 0.256", "H 2.234 1.373 1.000", "H 4.075 0.017 0.566", "H 1.863 -1.650 -1.933", "H 2.475 -0.535 -1.047", "H -1.656 -0.069 -1.595", "H -3.152 -0.471 -1.694"], "saddle 1": ["F 0.383 -0.997 1.567", "Si 1.722 -0.071 1.795", "F 2.203 -1.052 3.071", "F 1.535 1.212 2.790", "C 3.237 -0.264 0.747", "O -2.209 2.460 -1.577", "O -1.305 1.913 0.862", "O 0.910 1.032 0.427", "O -2.387 -0.553 1.123", "O 1.165 -2.696 -1.420", "O -2.287 -0.325 -1.598", "O 0.276 -0.308 -1.736", "H 4.058 -0.749 1.294", "H 2.989 -0.883 -0.131", "H 3.584 0.709 0.367", "H -3.066 2.912 -1.623", "H -2.473 -0.525 -0.648", "H -2.399 1.516 -1.770", "H -1.662 2.224 -0.023", "H -1.833 1.100 1.075", "H 1.470 1.783 0.169", "H -0.180 1.492 0.657", "H -1.569 -0.986 1.427", "H -3.097 -0.872 1.701", "H 1.153 -2.930 -0.477", "H 2.098 -2.769 -1.682", "H -2.763 -0.985 -2.125", "H -0.750 -0.354 -1.724", "H 0.556 0.228 -0.923", "H 0.639 -1.260 -1.613"], "intermediate 1": ["F -1.102 0.778 -2.184", "Si 0.290 1.314 -1.250", "F 1.632 1.654 -0.207", "F 0.862 -0.243 -1.369", "C 0.785 2.536 -2.561", "O -0.730 1.691 0.037", "O 1.307 -1.308 2.257", "O -3.025 -0.822 -1.215", "O 3.133 0.241 1.476", "O 0.449 -2.529 0.090", "O -0.849 0.148 2.227", "O -1.949 -1.787 0.852", "H -0.072 3.173 -2.830", "H 1.623 3.178 -2.255", "H 1.079 1.994 -3.475", "H 2.655 0.778 0.800", "H -1.089 -2.201 0.524", "H -1.671 1.660 -0.193", "H 1.076 -1.893 1.469", "H 2.103 -0.699 1.953", "H -2.363 -0.214 -1.621", "H -1.652 -1.028 1.452", "H 0.501 -0.700 2.361", "H 3.842 -0.217 0.996", "H 0.670 -1.873 -0.603", "H 0.710 -3.402 -0.245", "H -2.424 -1.371 0.017", "H -0.755 0.835 1.512", "H -3.803 -0.275 -1.021", "H -1.230 0.583 3.006"], "saddle 2": ["F -1.662 -2.245 -0.641", "Si -1.257 -1.632 0.865", "F -1.036 -0.849 2.323", "F -1.608 -3.045 1.602", "C -2.889 -0.427 0.627", "O 0.719 0.670 -2.192", "O 1.152 -2.030 -2.058", "O 2.982 1.212 -0.780", "O 0.157 2.290 1.900", "O -1.133 1.260 -0.324", "O 1.893 0.396 1.363", "O 0.341 -1.425 0.465", "H -3.152 0.379 1.325", "H -3.448 -0.378 -0.316", "H -3.285 -1.337 1.126", "H 0.547 1.018 -3.080", "H -0.658 1.692 0.425", "H 0.834 -0.306 -2.294", "H 2.074 -2.307 -2.180", "H 0.620 -2.673 -2.553", "H 2.385 0.750 0.519", "H 3.209 2.155 -0.758", "H 0.489 3.202 1.908", "H -0.364 2.192 2.714", "H -1.846 0.219 0.176", "H -0.452 1.023 -1.013", "H 2.211 1.132 -1.399", "H 1.281 -0.363 1.038", "H 1.275 1.138 1.655", "H 0.622 -1.711 -0.441"], "the products' complex": ["F 1.993 -2.058 -0.329", "Si 1.443 -1.557 1.114", "F 2.491 -1.254 2.319", "F 1.235 -3.132 1.631", "C -1.329 -2.733 -1.476", "O -0.161 -1.167 1.325", "O -1.597 0.695 -2.209", "O -0.843 2.937 1.199", "O 1.768 0.136 0.535", "O 1.129 0.948 -1.799", "O 1.569 2.137 2.245", "O -1.710 0.699 0.405", "H -0.871 -3.495 -0.829", "H -2.152 -2.243 -0.937", "H -1.716 -3.208 -2.389", "H -1.074 -0.014 0.743", "H 1.626 0.468 -2.480", "H -0.721 -1.887 1.655", "H -1.933 -0.109 -2.639", "H -2.051 1.436 -2.642", "H 0.050 2.759 1.582", "H -0.693 3.553 0.464", "H -0.572 -1.982 -1.743", "H 1.698 0.896 1.185", "H 1.477 0.443 -0.401", "H 0.179 0.828 -2.029", "H 1.493 1.850 3.170", "H 2.327 2.744 2.225", "H -1.703 0.678 -0.605", "H -1.353 1.630 0.711"], "intermediate 2": ["F -0.445 0.348 -2.170", "Si -1.291 1.303 -1.004", "F -1.933 2.099 0.348", "F 0.043 2.282 -0.919", "C -2.675 1.698 -2.171", "O 0.794 -1.941 2.098", "O -1.308 -0.210 2.507", "O -1.282 -0.125 -0.007", "O -0.174 -2.427 -0.424", "O 1.686 2.038 1.317", "O 2.439 -0.360 0.862", "O 1.847 -0.960 -1.587", "H -2.279 2.014 -3.149", "H -3.268 0.784 -2.345", "H -3.348 2.475 -1.784", "H 1.842 -0.979 1.409", "H 0.406 -2.373 1.301", "H 1.155 2.315 0.544", "H -1.030 0.624 2.918", "H -1.361 -0.084 1.034", "H 1.134 -0.384 -1.942", "H -0.878 -1.019 -0.276", "H -0.673 -3.132 -0.865", "H 1.152 -2.649 2.655", "H -0.538 -0.821 2.598", "H 2.424 2.667 1.366", "H 0.611 -2.238 -0.983", "H 2.154 0.613 1.049", "H 2.543 -0.998 -2.261", "H 2.252 -0.561 -0.119"]}, "run_times": ["search by a learned potential (OrbMol-v2) plus a model of solvation (30 atoms): 806 s on 32 vCPUs (AMD EPYC).", "convergence of saddles, with the descents to their ends, by B3LYP-D4 in C-PCM water, in PySCF, 4 runs (30 atoms): 784 to 945 s each on 8 vCPUs (AMD EPYC).", "relaxation of the lowest candidates by B3LYP-D4 in C-PCM water, in PySCF, 4 runs (30 atoms): 333 to 786 s each on 8 vCPUs (AMD EPYC, Intel Xeon).", "vibrations by B3LYP-D4 in C-PCM water, in PySCF, 6 runs (30 atoms): 613 to 834 s each on 32 vCPUs (AMD EPYC).", "def2-TZVPD single points in PySCF, in four functionals in SMD water, and in ωB97M-V also in C-PCM and a vacuum, 12 runs (3 to 30 atoms): 18 to 2,213 s each on 4 vCPUs (AMD EPYC, Intel Xeon).", "search by a learned potential (OrbMol-v2) plus a model of solvation, 4 runs (3 to 8 atoms): 10 to 93 s each on 4 vCPUs (AMD EPYC).", "relaxation of the lowest candidates by B3LYP-D4 in C-PCM water, in PySCF, 5 runs (3 to 22 atoms): 16 to 239 s each on 4 vCPUs (AMD EPYC).", "vibrations by B3LYP-D4 in C-PCM water, in PySCF, 4 runs (3 to 8 atoms): 7 to 71 s each on 4 vCPUs (AMD EPYC).", "search by a learned potential (OrbMol-v2) plus a model of solvation (22 atoms): 898 s on 16 vCPUs (AMD EPYC).", "vibrations by B3LYP-D4 in C-PCM water, in PySCF (22 atoms): 265 s on 16 vCPUs (AMD EPYC)."]}